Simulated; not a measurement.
{"compound": "C3H9B3Cl3N3", "formula": "C3H9B3Cl3N3", "g_per_mol": 225.9, "smiles": "CN1B(Cl)N(C)B(Cl)N(C)B1Cl", "crystal": "The start is a measured structure (at 100 K, Weinmann et al., 2007, doi:10.1107/S1600536807047241; COD 2216154). As it's used here, it's in P-1 and is made of molecules, with 4 C3H9B3Cl3N3 in a primitive cell.", "method": "Plane-wave PAW DFT in VASP 6.6.1, at 520 eV, without spin–orbit coupling. rev-vdW-DF2 relaxed the crystal, with its cell and in its starting symmetry unless a mode at Γ proved clearly unstable, and the free molecule. r²SCAN-D4, r²SCAN+rVV10 and, in all but the dearest crystals, PBE0-D4 are single points on those structures. The compound is taken to stay this crystal and to evaporate whole: melting, other crystal forms, the loss of a ligand and decomposition weren't calculated, so a value doesn't show that it can be sublimed. Each molecule is in a cube that keeps it over 9 Å from its images, with a dipole correction. The crystal's k-mesh is 2×2×1 for its energies, in a primitive cell of 7.5×9.0×14.9 Å. PBE0's exact exchange is cut off at 7 Å in both phases. No larger or smaller molecule was tried in the vapour. Every method shares rev-vdW-DF2's harmonic vibrations. The crystal has no thermal expansion or disorder, which overstates the entropy of sublimation and the pressure. The gas is ideal, with one conformer and any mirror image. Above its melting point the real pressure is the liquid's, which is lower. The vibrations come from finite differences, of 0.007 Å in the gas and 0.015 Å in the crystal, in a cell of 252 atoms at one k-point, with Phonopy and no dipole–dipole correction. Imaginary modes count as real, and none as under 8 cm⁻¹. By our own approximation, each group that can turn has a weak further spring, so that its entropy tends to a free rotor's and doesn't grow without limit.", "known_errors": ["In a check against measurements, rev-vdW-DF2 met our marks for enthalpies and temperatures, but missed our mark for changes between like compounds. They're mostly halides, carbonyls, cyclopentadienyls and β-diketonates, with no amide or alkoxide. Some vibrations, single points and gases' shapes were redone after its first scores.", "On 69 measured crystals the enthalpy's mean error was 13% in rev-vdW-DF2, 13% in r²SCAN-D4, 19% in r²SCAN+rVV10 and 11% in PBE0-D4, with biases of +8%, +3%, +17% and +3%. Part of that is the measurements', as two of one compound differ by 13% on average, in the 39 that have several. In rev-vdW-DF2 the change between 92 like pairs was off by 14 kJ/mol (81% of its mean size), with the right sign in 40 of the 53 changes of 10 kJ/mol or more.", "On 29, the kelvins at which a measured pressure is reached were off by 8%, 12%, 8% and 12%, in that order of methods, and the pressures by a mean 1.0, 1.6, 1.0 and 1.7 powers of ten. For the 16 metal-organics, hypothetical packings included, log10 of the calculated pressure over the measured one averaged +1.2, +1.9, +0.1 and +2.4, and 9 M(acac)3's entropies of sublimation were 12 to 20% too high, which r²SCAN+rVV10's high enthalpies offset.", "Hypothetical packings were off by 24% in 25 enthalpies and 15% in 6 temperatures, in rev-vdW-DF2. The worst temperature, ZrBr4's, was off by -44%.", "A second DFT program, our DFT code, repeated 44 early crystals' static energies on the same structures. It differed by a mean 1.5% in r²SCAN+rVV10, but was always lower in rev-vdW-DF2: by 4 to 7% for compounds with carbon, and by up to 18% for halides.", "In small crystals, 680 eV (six tested) or finer grids (five) moved the static energies by 0.6% at most. Another 3 Å on the least vacuum and the mesh's least repeat (eleven) moved them by up to 0.3%, or 2% in SbI3. A larger cell for the vibrations moved six crystals' entropies by up to 1.6%, and their lowest optical modes by up to 7%, but in 39 whose first cell had forces of over 0.04 eV/Å it moved the entropy by up to 6%, and in 17 of those a low mode by 10 to 58%. ", "For a random 30 early molecules of over 35 atoms, a longer search of the gas's shapes, from another seed, gained at most 0.6 kJ/mol (0.3% of the static energy). "], "spin": {"net_unpaired_electrons": "0", "about": "No other spin of the crystal's own molecule was calculated."}, "sublimation": [{"change": "C3H9B3Cl3N3, crystal → C3H9B3Cl3N3, gas", "static_energy_kJ_per_mol": {"rev-vdW-DF2": 101.6, "r²SCAN-D4": 89.3, "r²SCAN+rVV10": 102.5, "PBE0-D4": 88.3, "range": "14.2 kJ/mol, 15% of their mean size"}, "enthalpy_at_298_K_kJ_per_mol": {"rev-vdW-DF2": 97.4, "r²SCAN-D4": 85.0, "r²SCAN+rVV10": 98.2, "PBE0-D4": 84.0, "range": "14.2 kJ/mol, 16% of their mean size"}, "entropy_at_298_K_and_1_bar_J_per_mol_K": 202, "zero_point_change_kJ_per_mol": -2.4}], "vapour_pressure_over_the_crystal": {"°C": [25, 50, 100, 150], "log10_Pa": {"r²SCAN-D4": [0.7, 1.8, 3.6, 5.0], "r²SCAN+rVV10": [-1.6, -0.3, 1.8, 3.4], "PBE0-D4": [0.8, 2.0, 3.8, 5.1]}, "K_at_which_it_is_133_Pa_(1_Torr)": {"rev-vdW-DF2": 379, "r²SCAN-D4": 331, "r²SCAN+rVV10": 383, "PBE0-D4": 327, "range": "56 K, 16% of their mean size"}}, "parts_of_the_first_static_energy_kJ_per_mol": {"parting_the_rigid_molecules_in_rev-vdW-DF2": 102.7, "their_relaxing_in_the_gas_in_rev-vdW-DF2": -1.1, "the_D4_term_of_r²SCAN-D4": 55.6, "the_D4_term_of_PBE0-D4": 101.3}, "in_rev-vdW-DF2": {"mean_bonds_Å": {"measured": {"B–Cl": 1.796, "B–N": 1.437}, "relaxed_crystal": {"B–Cl": 1.789, "B–N": 1.434}, "gas": {"B–Cl": 1.785, "B–N": 1.434}}, "crystal": {"density_g_per_cm3": 1.625, "short_contacts_between_molecules_Å": {"B···B": 3.36, "B···H": 2.79, "C···B": 3.38}, "lowest_optical_modes_at_Γ_cm-1": "25 27 33 33 37 39 41 45 47 48 50 52", "space_group": "P-1", "hall_symbol": "-P 1", "cell_Å_and_degrees": [7.52, 9.017, 14.927, 91.104, 91.071, 114.138], "fractional_sites": "Cl 0.7364 0.1475 0.4366; Cl 0.8354 0.7824 0.3761; Cl 0.6656 0.5328 0.7179; Cl 0.5767 0.3237 0.0810; Cl 0.9977 0.7101 0.1410; Cl 0.1537 0.9257 0.7930; N 0.7671 0.4631 0.4171; N 0.7057 0.3550 0.5714; N 0.7472 0.6399 0.5435; N 0.2738 0.0184 0.1007; N 0.3430 0.1165 0.9444; N 0.0835 0.8414 0.9714; C 0.7918 0.4361 0.3212; C 0.6731 0.2256 0.6362; C 0.7601 0.7965 0.5807; C 0.3167 0.0473 0.1979; C 0.4545 0.2466 0.8833; C 0.9341 0.6857 0.9360; B 0.7363 0.3345 0.4784; B 0.7789 0.6172 0.4507; B 0.7083 0.5073 0.6024; B 0.3836 0.1398 0.0391; B 0.1265 0.8682 0.0657; B 0.1959 0.9646 0.9111; H 0.9402 0.4458 0.3087; H 0.7649 0.5260 0.2814; H 0.6886 0.3141 0.2984; H 0.5264 0.1856 0.6637; H 0.7812 0.2704 0.6919; H 0.6860 0.1211 0.6030; H 0.7876 0.8844 0.5275; H 0.8795 0.8459 0.6314; H 0.6232 0.7806 0.6130; H 0.4432 0.0215 0.2176; H 0.3502 0.1747 0.2161; H 0.1899 0.9692 0.2353; H 0.4687 0.3651 0.9104; H 0.3794 0.2250 0.8176; H 0.6023 0.2521 0.8744; H 0.8220 0.6308 0.9858; H 0.8652 0.7054 0.8747; H 0.9995 0.5995 0.9197"}, "gas": {"C3H9B3Cl3N3": {"search": "The learned potential OrbMol-v2 relaxed 16 shaken starts, with any groups turned, and no other isomer tried. DFT relaxed the shape that it has in the crystal's start, and the potential's lowest. The second ended lower, by 0.3 kJ/mol.", "dipole_D": 0.01, "symmetry_within_0.3_Å": {"symmetry_number": 3}, "lowest_modes_cm-1": "50 50 54 96 96 110 164 204 204 273 273 298", "structure_Å": "Cl 1.285 2.458 1.623; Cl 1.434 -1.095 -2.659; Cl -2.720 -1.362 1.036; N 1.220 0.602 -0.475; N -0.633 0.500 1.193; N -0.586 -1.102 -0.719; C 2.468 1.196 -0.987; C -1.256 1.035 2.418; C -1.212 -2.231 -1.430; B 0.583 1.093 0.711; B 0.626 -0.498 -1.183; B -1.209 -0.595 0.473; H 2.319 1.584 -2.005; H 3.266 0.441 -1.024; H 2.785 2.017 -0.337; H -0.564 0.954 3.268; H -2.168 0.477 2.647; H -1.510 2.097 2.287; H -0.617 -2.494 -2.310; H -2.228 -1.967 -1.753; H -1.282 -3.109 -0.772"}}}, "run_times": ["r²SCAN single point on a molecule, to choose its spin, in VASP (21 atoms): 71 s on 16 vCPUs (AMD EPYC).", "rev-vdW-DF2 relaxation of a crystal and its cell in VASP (84 atoms): 833 s on 16 vCPUs (AMD EPYC).", "rev-vdW-DF2 force constants of a crystal by finite differences in VASP, 13 runs (252 atoms): 2,034 to 4,310 s each on 32 vCPUs (AMD EPYC, Intel Xeon).", "phonons and free energies from the force constants, in Phonopy (84 atoms): 4 s on 4 vCPUs (AMD EPYC).", "single points on a crystal, up to r²SCAN+rVV10, in VASP (84 atoms): 266 s on 16 vCPUs (AMD EPYC).", "single points on a crystal, up to PBE0, in VASP (84 atoms): 1,318 s on 16 vCPUs (AMD EPYC).", "rev-vdW-DF2 single point on a molecule in its crystal's shape, in VASP, 2 runs (21 atoms): 50 to 94 s each on 16 vCPUs (AMD EPYC).", "a search of a molecule's shapes, with the learned potential OrbMol-v2 (21 atoms): 21 s on 8 vCPUs (AMD EPYC).", "rev-vdW-DF2 relaxation of a molecule in VASP, 2 runs (21 atoms): 140 to 324 s each on 16 vCPUs (AMD EPYC).", "rev-vdW-DF2 force constants of a molecule by finite differences in VASP (21 atoms): 1,169 s on 16 vCPUs (Intel Xeon).", "single points on a molecule, up to r²SCAN+rVV10, in VASP (21 atoms): 175 s on 16 vCPUs (AMD EPYC).", "single points on a molecule, up to PBE0, in VASP (21 atoms): 74 s on 16 vCPUs (AMD EPYC)."]}